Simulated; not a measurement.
{"formula": "Li3Mg2BrO6", "space_group": "C2/m", "property": "refractive index and optical absorption", "method": {"name": "r²SCAN by independent particles, moved to HSE06's gap, without excitons, local fields, phonons or spin–orbit coupling", "program": "dft", "known_error": "In our tests on 54 crystals with direct gaps over 1.2 eV, it missed the refractive index measured below the gap by 3% on average, while Abbe numbers were about a quarter too high, and absorption near the edge was often only half the measured."}, "notes": ["The onsets share the error of HSE06's gap. In our tests on 150 semiconductors to which it gave 1 to 4 eV, HSE06 missed the measured gap by 0.3 eV on average, and was up to about 1 eV too narrow in ionic ones.", "Coordinates of k are in the reciprocal axes of the conventional cell.", "The remaining notes are on the crystal's structure and ground state.", "The gap in r²SCAN is typically 20 to 30% too narrow, by our tests."], "structure": {"cell": {"a": 5.163, "b": 8.957, "c": 5.144, "beta": 109.43}, "sites": [["Li", "2a", 0, 0, 0], ["Li", "4g", 0, 0.342, 0], ["Mg", "4h", 0, 0.1672, 0.5], ["Br", "2d", 0, 0.5, 0.5], ["O", "4i", 0.2541, 0, 0.7305], ["O", "8j", 0.2379, 0.3392, 0.7333]], "relaxed_in": "r²SCAN", "starting_structure": "a calculated one from the Open Quantum Materials Database"}, "values": {"refractive_index_at_long_wavelengths": 2.27, "electronic_permittivity": 5.16, "refractive_index_at_589_nm": 2.41, "refractive_index_at_589_nm_by_polarisation": {"along c": 2.37, "perpendicular to the bc plane": 2.43, "along b": 2.44}, "birefringence_at_long_wavelengths": 0.064, "birefringence_at_589_nm": 0.066, "abbe_number": 11, "onset_of_direct_absorption_at_1_per_μm_eV": 3.55, "onset_above_band_gap_eV": 0.11, "onset_of_direct_absorption_at_10_per_μm_eV": 3.77, "direct_absorption_at_589_nm_per_μm": 0, "efficiency_of_an_ideal_solar_cell_0.5_μm_thick_by_direct_absorption_percent": 1.0}, "ground_state": {"method": "r²SCAN", "program": "dft", "energy_above_hull_meV_per_atom": 109, "magnetic_order": "none"}, "notes_on_the_results": {"notes": ["Every transition is moved up by 0.65 eV, which makes the least direct gap 3.55 eV, as in HSE06. The band gap in HSE06 is 3.44 eV, and without phonons nothing is absorbed between the two.", "The transition across r²SCAN's least direct gap, at the zone-boundary point k = (0, 0, 0.5), is allowed: its Kane energy 2|p|²/m is 1.11 eV, as a mean over polarisations.", "Some polarisation reaches 1 per μm at 3.55 eV, and at 3.81 eV all of them do, a spread of 0.26 eV. The first polarisation lies at 42° from c and the last along b, 90° apart.", "Up to 11 eV, the mean ε₂, smoothed by 0.1 eV, has peaks of 11 at 4.1 eV and 9.8 at 6.2 eV."]}, "run_times": {"this_property": ["HSE06 single point with band energies (12 atoms, 100 k-points, bands at 6 k-points): 28 s on 16 vCPUs (Intel Xeon).", "r²SCAN single point with independent-particle optics (12 atoms, 160 k-points, 80-point k-mesh for the optics, 65 bands, k·p interpolation between the k-points): 48 s on 4 vCPUs (Intel Xeon).", "r²SCAN single point with independent-particle optics (12 atoms, 160 k-points, 1 k-point for the optics, 18 empty bands): 20 s on 4 vCPUs (Intel Xeon).", "Together these used 12 vCPU-minutes."]}}